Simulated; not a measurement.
{"formula": "TlPb8O4Br9", "space_group": "P4/n", "property": "orbital make-up of the electronic states", "method": {"name": "r²SCAN+rVV10, with Löwdin's projections of the states", "program": "our DFT code", "known_error": "In our tests on 61 crystals, our DFT code and VASP agreed within 0.05 eV on a centre and 1 point on a share nine times in ten, but another choice of orbitals often changes a share by 10 to 60% of itself, and typically moves a centre by 0.1 eV, or by 0.3 for an early metal's d and 0.7 for a metal's p."}, "notes": ["Our DFT code projects the states on free atoms' orbitals, made orthogonal by Löwdin's method, and our own script averages over energy, so counts and shares are approximate.", "A shell's centre is the mean energy of the middle 80% of its filled states, over all its element's atoms, and its marks are the means around their 10% and 90% points. Its count includes its share of the bonds, so a formally empty shell has one too.", "What a shell has below the lowest energy that is counted, as in the 2s bands of N, O and F, is left out, so its count can be short.", "Energies are from the valence-band top, and states are counted down to −12 eV, or −17 for Tl 6s and Pb 6s. A shell may have gaps between its marks, so its centre is a mean and needn't be a level. Weight in a distant band can pull a mark far out, and the centre too.", "The shares of the highest filled and the lowest empty state are means over any states that are degenerate with them. Those within 0.3 eV can differ, since a flatter band nearby can outweigh that state.", "The rest of the states lies in shells that aren't named, such as most elements' outer s, or in no orbital, as between the atoms.", "These states are calculated without spin–orbit coupling, which would split Br 4p, Pb 6p and Tl 6p.", "The remaining notes are on the crystal's structure and ground state.", "The gap in r²SCAN+rVV10 is typically 20 to 30% too narrow, by our tests.", "With spin–orbit coupling a gap in r²SCAN+rVV10 is usually too narrow, so it needn't be nearer the real one than the gap without."], "caution": "The crystal's structure or ground state is in some doubt; see the notes after the results.", "values": {"filled_shells": {"Tl 6s": {"electrons_per_atom": 2.0, "centre_eV": -3.47, "lower_mark_eV": -4.3, "upper_mark_eV": -0.5}, "Tl 6p": {"electrons_per_atom": 0.6, "centre_eV": -2.04, "lower_mark_eV": -3.3, "upper_mark_eV": -0.9}, "Pb 6s": {"electrons_per_atom": 1.9, "centre_eV": -5.83, "lower_mark_eV": -7.3, "upper_mark_eV": -0.5}, "Pb 6p": {"electrons_per_atom": 1.1, "centre_eV": -2.32, "lower_mark_eV": -3.6, "upper_mark_eV": -0.8}, "O 2p": {"electrons_per_atom": 4.9, "centre_eV": -2.12, "lower_mark_eV": -5.8, "upper_mark_eV": -0.4}, "Br 4p": {"electrons_per_atom": 5.4, "centre_eV": -1.52, "lower_mark_eV": -3.2, "upper_mark_eV": -0.5}}, "shares_within_0.3_eV_of_the_valence_band_top_percent": {"Br 4p": 49, "O 2p": 25, "Pb 6s": 16, "Pb 6p": 6, "Tl 6s": 2, "the rest": 1}, "shares_within_0.3_eV_of_the_conduction_band_bottom_percent": {"Pb 6p": 68, "Tl 6p": 10, "Br 4p": 6, "O 2p": 3, "Pb 6s": 1, "the rest": 12}, "shares_of_the_highest_filled_state_percent": {"Br 4p": 45, "O 2p": 27, "Pb 6s": 16, "Tl 6s": 6, "Pb 6p": 5, "the rest": 1}, "shares_of_the_lowest_empty_state_percent": {"Pb 6p": 72, "Tl 6p": 7, "Br 4p": 4, "O 2p": 3, "the rest": 13}}, "structure": {"origin_choice": 2, "cell": {"a": 12.287, "c": 8.18}, "sites": [["Tl", "2c", 0.25, 0.25, 0.3314], ["Pb", "8g", 0.017, 0.6693, 0.1737], ["Pb", "8g", 0.1098, 0.694, 0.6464], ["O", "8g", 0.1418, 0.7038, 0.3712], ["Br", "2a", 0.25, 0.75, 0], ["Br", "8g", 0.0402, 0.1308, 0.1156], ["Br", "8g", 0.0685, 0.1301, 0.5922]], "relaxed_in": "r²SCAN+rVV10", "starting_structure": "a calculated one from the Materials Project"}, "ground_state": {"method": "r²SCAN+rVV10", "program": "our DFT code", "energy_above_hull_meV_per_atom": 0, "magnetic_order": "none"}, "notes_on_the_results": {"notes": ["The remaining notes are on the crystal's structure and ground state.", "The ground state's band edges weren't searched for again with spin–orbit coupling, so its gap with that may be too wide."]}, "run_times": {"this_property": ["Our DFT code, r²SCAN+rVV10 single point with density of states (44 atoms, 3×3×3 k-mesh, 175-point k-mesh for the density of states): 2.4 min on 16 vCPUs (AMD EPYC)."]}}